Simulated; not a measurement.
{"formula": "NaTi2V3O12", "space_group": "R-3c", "property": "spin–orbit splittings at the band edges", "method": {"name": "r²SCAN with spin–orbit coupling", "program": "dft", "known_error": "In our tests on 11 semiconductors with no atom heavier than tellurium, r²SCAN's split-off energies were typically 5% under the measured ones (in Carrier and Wei, arXiv:cond-mat/0403409), while its gaps are usually too narrow, and its spin splittings have had only one test against measurement (Sakano et al., arXiv:1205.3005)."}, "notes": ["The bands, and so the gap, were made self-consistent with spin–orbit coupling, with no atom moved.", "The crystal has an inversion, which with time reversal keeps every level twofold, so no band's spins are split.", "Coordinates of k are in the reciprocal axes of the conventional cell.", "The remaining notes are on the crystal's structure and ground state.", "In a chromate or an alkali metal's vanadate, the gap in r²SCAN can be too wide, as four were by 15 to 23% in our tests."], "values": {"r²SCAN_gap_without_the_coupling_eV": 2.52, "r²SCAN_gap_with_the_coupling_eV": 2.52, "valence_top_at": "Γ", "conduction_bottom_at": "near k = (0.46, 0, 0.58)", "valence_spin_splitting_meV": 0, "valence_spin_splitting_coefficient_α_eV_Å": 0, "conduction_spin_splitting_meV": 0, "conduction_spin_splitting_coefficient_α_eV_Å": 0}, "structure": {"cell": {"a": 9.028, "c": 22.317}, "sites": [["Na", "6b", 0, 0, 0], ["Ti", "12c", 0, 0, 0.1399], ["V", "18e", 0.2855, 0, 0.25], ["O", "36f", 0.0129, 0.1836, 0.1879], ["O", "36f", 0.0254, 0.1816, 0.9147]], "relaxed_in": "r²SCAN", "starting_structure": "a guess, made by putting other elements into another crystal's structure, and relaxing or resizing it with learned potentials"}, "ground_state": {"method": "r²SCAN", "program": "dft", "energy_above_hull_meV_per_atom": 0, "magnetic_order": "none"}, "notes_on_the_results": {"notes": ["Without the coupling, neither edge is a threefold level that lies clear of the other bands, so no split-off energy is given."]}, "run_times": {"this_property": ["r²SCAN+SOC single point with band energies (36 atoms, 16 k-points, with a search for the band edges over many further k-points): 34 s on 16 vCPUs (Intel Xeon)."]}}